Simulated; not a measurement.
{"formula": "AgAlSeS", "space_group": "I2_12_12_1", "property": "surface energy and band edges", "of": {"face": "(1 0 1)", "terminations": ["Se, with Al at 0.46 Å beneath it as cut", "Ag, with S at 0.72 Å beneath it as cut"]}, "method": {"name": "r²SCAN on a slab, with HSE06 for the band edges that are marked so", "program": "dft", "known_error": "In our tests on ten faces, ionisation energies were on average 0.4 eV off in HSE06 and 0.8 in r²SCAN, and up to 1.1 and 1.7 too low (MgO), and seven faces' affinities 0.3 and 0.4 eV off on average, and up to 0.9 and 1.2; the surface energy is untested."}, "notes": ["The band edges are the crystal's own, and leave out the face's states in the gap, which either side may hold.", "The cut breaks 5.5 Ag–Se (2.67 Å), 2.8 Ag–S (2.57 Å) and 2.8 Al–S (2.27 Å) bonds per nm², for the two new faces together.", "The slab's two sides differ, so its energy and stress are their means, and any pair of numbers is in the order of the terminations.", "The slab is bare and stoichiometric. A learned potential (PET-OMat) chose its cut and starting positions, from which r²SCAN relaxed it, with its middle held. A reconstruction may have been missed.", "The remaining notes are on the crystal's structure and ground state.", "r²SCAN puts Cu's and Ag's filled d levels too high, so such a compound's gap is typically 0.6 to 1.1 eV too narrow, and can close."], "structure": {"cell": {"a": 5.763, "b": 5.96, "c": 10.63}, "sites": [["Ag", "4c", 0, 0.25, 0.1068], ["Al", "4c", 0, 0.25, 0.6213], ["Se", "4a", 0.2801, 0, 0.25], ["S", "4b", 0.25, 0.5515, 0]], "relaxed_in": "r²SCAN", "starting_structure": "a calculated one from the Open Quantum Materials Database", "slab": {"atoms": 32, "thickness_A": 20.3, "surface_cell": {"a": 5.96, "b": 6.74, "gamma": 116.2}}}, "values": {"mean_surface_energy_J_per_m2": 0.49, "ionisation_energy_eV": [6.18, 5.95], "electron_affinity_eV": [4.1, 3.87], "ionisation_energy_hse06_eV": [6.64, 6.38], "electron_affinity_hse06_eV": [3.97, 3.71], "filled_surface_states_above_valence_top_eV": 0.18, "mean_tensile_surface_stress_averaged_over_directions_N_per_m": -0.1, "outer_atoms_move_out_from_slab_middle_A": [{"Se": -0.03}, {"Ag": -0.89}]}, "ground_state": {"method": "r²SCAN", "program": "dft", "energy_above_hull_meV_per_atom": 4, "magnetic_order": "none"}, "run_times": {"this_property": ["The learned potential PET-OMat, first guess at the structure, which DFT may not use (8 atoms): 7 s on 4 vCPUs (Intel Xeon).", "The learned potential PET-OMat, screening and relaxations of candidate slabs, 3 runs (at most 128 atoms): from 92 s (1 face) to 6.0 min (14 faces) on 16 vCPUs (AMD EPYC), summing to 9.8 min.", "r²SCAN single point, 8 runs (cell with vacuum): from 12 s (24 atoms, 12 k-points) to 20 s (32 atoms, 12 k-points) on 16 vCPUs (AMD EPYC), summing to 2.3 min.", "r²SCAN single point, 7 runs: from 9 s (8 atoms, 60 k-points) to 34 s (24 atoms, 9 k-points, cell with vacuum) on 4 vCPUs (AMD EPYC), summing to 2.0 min.", "r²SCAN relaxation in a fixed cell, 6 runs (9 k-points, cell with vacuum): from 16 s (24 atoms, 5 steps) to 37 s (40 atoms, 6 steps) on 16 vCPUs (AMD EPYC), summing to 2.4 min.", "r²SCAN single point with band energies, 3 runs (cell with vacuum): from 43 s (40 atoms, 9 k-points, bands at 20 k-points) to 54 s (32 atoms, 12 k-points, bands at 29 k-points) on 16 vCPUs (AMD EPYC), summing to 2.4 min.", "r²SCAN single point with band energies, 2 runs (8 atoms, bands at 1 k-point): 7 s (4×4×4 k-mesh) and 8 s (48 k-points) on 4 vCPUs (AMD EPYC).", "HSE06 single point with band energies (8 atoms, 4×4×4 k-mesh, bands at 3 k-points): 31 s on 16 vCPUs (AMD EPYC).", "HSE06 single point, 3 runs (24 atoms, cell with vacuum): from 27 s (4 k-points) to 36 s (6 k-points) on 16 vCPUs (AMD EPYC), summing to 98 s.", "Together these used 5.2 vCPU-hours.", "These runs were for 3 cuts of its faces together."]}}